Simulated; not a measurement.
{"formula": "Ce3Ga3Ge2O10S3", "space_group": "C2", "property": "the gap and the moments in a hybrid functional", "method": {"name": "a hybrid functional, starting from the crystal as relaxed in r²SCAN", "program": "dft", "settings": {"hybrid": "B3LYP"}, "run_in": "B3LYP", "as_run": ["The DFT code calculated the crystal as relaxed in r²SCAN, with no atom moved and in its magnetic order, in B3LYP, which has 20% exact exchange at every range, with parameters fitted to molecules."], "in_general": "Bands and any moments are made self-consistent in the hybrid from the ground state's magnetic order, with atoms held and without spin–orbit coupling. The less a crystal screens, the more exact exchange it needs. In our tests against 125 nonmagnetic solids' measured gaps, HSE06 was mostly nearer where PBE0 gave under 5 eV, which averaged 0.5 too wide. PBE0 was nearer above. Beyond 6.5 eV both fell short. The DFT code gives the levels and the moments, and our own scripts find the band edges among them.", "caveats": ["The starting structure is from Yan et al., Dalton Transactions, 2025, doi:10.1039/d5dt01100k."]}, "notes": ["The DFT code calculated the crystal as relaxed in r²SCAN, with no atom moved and in its magnetic order, in B3LYP, which has 20% exact exchange at every range, with parameters fitted to molecules."], "structure": {"cell": {"a": 22.955, "b": 10.11, "c": 14.842, "beta": 130.25}, "sites": [["Ce", "4c", 0.0085, 0, 0.1332], ["Ce", "4c", 0.0139, 0.0047, 0.639], ["Ce", "4c", 0.1777, 0.4421, 0.8019], ["Ce", "4c", 0.1798, 0.4254, 0.3051], ["Ce", "4c", 0.1895, 0.4665, 0.5643], ["Ce", "4c", 0.1928, 0.4664, 0.0674], ["Ga", "2a", 0, 0.4446, 0], ["Ga", "2b", 0, 0.4416, 0.5], ["Ga", "4c", 0.0003, 0.4436, 0.2487], ["Ga", "4c", 0.0938, 0.7283, 0.5925], ["Ga", "4c", 0.0941, 0.7288, 0.3429], ["Ga", "4c", 0.0955, 0.7275, 0.0964], ["Ga", "4c", 0.0952, 0.7277, 0.8473], ["Ge", "4c", 0.1658, 0.1326, 0.4107], ["Ge", "4c", 0.1667, 0.1334, 0.6713], ["Ge", "4c", 0.1666, 0.1352, 0.1737], ["Ge", "4c", 0.1669, 0.1355, 0.9094], ["O", "2a", 0, 0.8078, 0], ["O", "2b", 0, 0.8125, 0.5], ["O", "4c", 0.0009, 0.8102, 0.7522], ["O", "4c", 0.0781, 0.0579, 0.3414], ["O", "4c", 0.0794, 0.0607, 0.5579], ["O", "4c", 0.0805, 0.0567, 0.068], ["O", "4c", 0.0815, 0.0588, 0.8514], ["O", "4c", 0.0873, 0.5451, 0.5848], ["O", "4c", 0.0878, 0.545, 0.8411], ["O", "4c", 0.0888, 0.5447, 0.0901], ["O", "4c", 0.0886, 0.5454, 0.3371], ["O", "4c", 0.163, 0.1106, 0.7867], ["O", "4c", 0.1704, 0.2991, 0.4438], ["O", "4c", 0.1718, 0.1554, 0.2977], ["O", "4c", 0.1716, 0.3013, 0.1498], ["O", "4c", 0.1731, 0.3026, 0.661], ["O", "4c", 0.1729, 0.3041, 0.9336], ["O", "4c", 0.2461, 0.0367, 0.512], ["O", "4c", 0.248, 0.0419, 0.7281], ["O", "4c", 0.2478, 0.0428, 0.233], ["O", "4c", 0.2485, 0.0455, 0.0157], ["S", "4c", 0.0081, 0.3158, 0.1323], ["S", "4c", 0.0097, 0.3175, 0.6356], ["S", "4c", 0.1537, 0.8087, 0.2788], ["S", "4c", 0.1552, 0.7939, 0.7801], ["S", "4c", 0.16, 0.7824, 0.5341], ["S", "4c", 0.1638, 0.7797, 0.0399]], "relaxed_in": "r²SCAN", "starting_structure": "a measured one, from a paper's table"}, "values": {"band_gap_by_B3LYP_in_eV": 3.3}, "notes_on_the_results": {"notes": ["Band gap (B3LYP): 3.30 eV, direct, at Γ. Both edges belong to the majority spin. r²SCAN's own gap is 0.77 eV, and direct, at a point near k = (0.83, 0, 0). Here k is in the reciprocal axes of the conventional cell.", "Moments in B3LYP: Ce1 0.93 (0.93 before), Ce2 0.93 (0.94 before), Ce4 0.94 (0.94 before), Ce3 0.93 (0.94 before), Ce5 0.93 (0.93 before), Ce6 0.93 (0.93 before) μB, with a net moment of 3.00 μB per formula unit."]}, "run_times": {"this_calculation": ["B3LYP single point, with its SCF unconverged (84 atoms, 4 k-points, spin-polarised): 10 min on 32 vCPUs (Intel Xeon).", "B3LYP single point (84 atoms, 4 k-points, spin-polarised): 2.5 h on 32 vCPUs (Intel Xeon).", "B3LYP single point with band energies (84 atoms, 4 k-points, bands at 2 k-points, spin-polarised): 95 min on 32 vCPUs (AMD EPYC).", "Together these used 137 vCPU-hours."]}}